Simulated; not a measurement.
{"formula": "VPd7", "space_group": "I4/mmm", "property": "electric field gradients and quadrupole couplings", "method": {"name": "r²SCAN", "program": "our DFT code", "known_error": "In our tests on 74 crystals, none a known magnet or with a U, 83 quadrupole couplings lay typically 10% from the measured ones, but small ones can be far off, and in four salts with nearly degenerate d orbitals Fe's Mössbauer splittings were mostly 1.6 to 3 times too large."}, "notes": ["The gradients are for atoms at rest. Vzz is the tensor's principal value of largest size. A coupling is the size of eQVzz/h, for the isotope's tabulated quadrupole moment Q (Stone, IAEA, INDC(NDS)-0833, 2021). A site's number counts its element's sites in the structure's order.", "The gradients are those of the magnetic state, whose order, uneven filling of the orbitals or slight distortion can give a site a gradient or an asymmetry that the structure's symmetry forbids. Where it makes a site's atoms differ, the largest is given. An NQR line leaves out the hyperfine field of that order, which would split it.", "The remaining notes are on the crystal's structure and ground state.", "r²SCAN can give a metal moments that are too large, or that the real one lacks, and can choose the wrong order."], "caution": "Some of these results are doubtful; see the notes after them.", "values": {"sites": {"V": {"Vzz_1e21_V_per_m2": -1.31, "asymmetry": 0.26, "Vzz_axis": "along c", "isotope": "51V", "quadrupole_coupling_size_MHz": 1.64, "highest_NQR_line_MHz": 0.349}, "Pd1": {"Vzz_1e21_V_per_m2": -6.05, "asymmetry": 0.02, "isotope": "105Pd", "quadrupole_coupling_size_MHz": 96.6, "highest_NQR_line_MHz": 29.0}, "Pd2": {"Vzz_1e21_V_per_m2": -1.41, "asymmetry": 0.11, "isotope": "105Pd", "quadrupole_coupling_size_MHz": 22.5, "highest_NQR_line_MHz": 6.72}, "Pd3": {"Vzz_1e21_V_per_m2": -3.79, "asymmetry": 0.12, "isotope": "105Pd", "quadrupole_coupling_size_MHz": 60.5, "highest_NQR_line_MHz": 18.1}}}, "structure": {"cell": {"a": 3.883, "c": 15.594}, "sites": [["V", "2a", 0, 0, 0], ["Pd", "2b", 0, 0, 0.5], ["Pd", "4e", 0, 0, 0.2508], ["Pd", "8g", 0, 0.5, 0.1204]], "relaxed_in": "r²SCAN", "starting_structure": "a calculated one from the Alexandria database"}, "ground_state": {"method": "r²SCAN", "program": "our DFT code", "energy_above_hull_meV_per_atom": 10, "magnetic_order": "antiferromagnetic"}, "notes_on_the_results": {"notes": ["At V, a coarser mesh of k-points changes the gradient by 7%.", "By Löwdin's projections, V's d orbitals hold 3.64 electrons, and dxy + dx²−y² − (dxz + dyz)/2 − dz² is −0.09, with z along the axis of Vzz. These counts move charge from anions to cations, so they compare only between sites with like neighbours, and to about 0.03 electron. A positive imbalance makes Vzz more positive, but uneven p orbitals, which aren't counted, often outweigh it.", "The gradient at Pd1, Pd2 and Pd3 is what is left of large parts that cancel. In our repeats of gradients over 0.3 × 10²¹ V/m² that passed our other checks, our DFT code's and VASP's sizes differed by over a quarter at 3 of 36 sites of Pd and 12 of 55 of Pt.", "At Pd1, Pd2 and Pd3, a coarser mesh of k-points may change the gradient by up to a quarter, or by 0.04 × 10²¹ V/m² where it is small."]}, "run_times": {"this_property": ["Our DFT code, r²SCAN single point with electric field gradients, with its SCF unconverged, 2 runs (16 atoms, spin-polarised): 3.7 min (400 k-points) and 7.5 min (768 k-points) on 16 vCPUs (AMD EPYC).", "Our DFT code, r²SCAN single point with electric field gradients, 2 runs (16 atoms, spin-polarised): 83 s (400 k-points) and 2.8 min (768 k-points) on 16 vCPUs (AMD EPYC).", "Our DFT code, r²SCAN single point, with its SCF unconverged (16 atoms, 400 k-points, spin-polarised): 3.6 min on 16 vCPUs (AMD EPYC).", "Our DFT code, r²SCAN single point (16 atoms, 400 k-points, spin-polarised): 5.4 min on 32 vCPUs (AMD EPYC).", "Together these used 7.9 vCPU-hours."]}}